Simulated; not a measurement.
{"formula": "SrCa4Al5Sn", "space_group": "P-6m2", "property": "Bader charges", "method": {"name": "r²SCAN, with Bader's analysis of the density", "program": "our DFT code", "known_error": "In our tests on over 100 crystals, our DFT code's and VASP's mean charges of an element differed by 0.01 e in the median, and by about 0.3 e at most, in perchlorates, where our DFT code's match a calculation with all the electrons."}, "notes": ["Sites are numbered by element in the order of the structure's list, and are given only where an element's atoms differ by 0.05 e or more.", "A Bader charge is not an oxidation state: in a salt it's usually smaller, and in an alloy it also counts how the atoms share the space.", "Our own script averages the atoms' charges, and gives any maximum of the density on a bond between two like atoms of a non-metal or metalloid to those atoms.", "Electrons between the atoms, as in an electride, count as an atom's unless the density has a maximum there.", "The values leave out spin–orbit coupling."], "structure": {"cell": {"a": 5.617, "c": 10.535}, "sites": [["Sr", "1a", 0, 0, 0], ["Ca", "2h", "1/3", "2/3", 0.3275], ["Ca", "2i", "2/3", "1/3", 0.1949], ["Al", "2g", 0, 0, 0.3011], ["Al", "3k", 0.8287, 0.1713, 0.5], ["Sn", "1c", "1/3", "2/3", 0]], "relaxed_in": "r²SCAN", "starting_structure": "a calculated one from the Open Quantum Materials Database"}, "values": {"mean_charges_e": {"Sr": 1.22, "Ca": 1.29, "Al": -0.82, "Sn": -2.31}, "charges_of_unlike_sites_e": {"Al1": -1.22, "Al2": -0.55}, "mean_basin_volumes_Å3": {"Sr": 20.9, "Ca": 16.6, "Al": 28.2, "Sn": 59.2}}, "ground_state": {"method": "r²SCAN", "program": "our DFT code", "energy_above_hull_meV_per_atom": 59, "magnetic_order": "none"}, "run_times": {"this_property": ["Our DFT code, r²SCAN single point with Bader charges (11 atoms, 405 k-points): 33 s on 4 vCPUs (AMD EPYC)."]}}